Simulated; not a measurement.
{"formula": "ZnSbF5", "space_group": "C2/c", "property": "orbital make-up of the electronic states", "method": {"name": "r²SCAN, with Löwdin's projections of the states", "program": "our DFT code", "known_error": "In our tests on 61 crystals, our DFT code and VASP agreed within 0.05 eV on a centre and 1 point on a share nine times in ten, but another choice of orbitals often changes a share by 10 to 60% of itself, and typically moves a centre by 0.1 eV, or by 0.3 for an early metal's d and 0.7 for a metal's p."}, "notes": ["Our DFT code projects the states on free atoms' orbitals, made orthogonal by Löwdin's method, and our own script averages over energy, so counts and shares are approximate.", "A shell's centre is the mean energy of the middle 80% of its filled states, over all its element's atoms, and its marks are the means around their 10% and 90% points. Its count includes its share of the bonds, so a formally empty shell has one too.", "What a shell has below the lowest energy that is counted, as in the 2s bands of N, O and F, is left out, so its count can be short.", "In our tests against measurement (in arXiv:1505.05245 and arXiv:2007.11150), r²SCAN put the d states of Zn and Cd 1.6 to 3.2 eV too high.", "Energies are from the valence-band top, and states are counted down to −12 eV, or −17 for Zn 3d and Sb 5s. A shell may have gaps between its marks, so its centre is a mean and needn't be a level. Weight in a distant band can pull a mark far out, and the centre too.", "The shares of the highest filled and the lowest empty state are means over any states that are degenerate with them. Those within 0.3 eV can differ, since a flatter band nearby can outweigh that state.", "The rest of the states lies in shells that aren't named, such as most elements' outer s, or in no orbital, as between the atoms. Most metals' empty p shells aren't projected on, so their neighbours' counts and shares take in part of that weight.", "These states are calculated without spin–orbit coupling, which would split Sb 5p.", "The remaining notes are on the crystal's structure and ground state.", "The gap of a halide in r²SCAN is typically 25 to 35% too narrow, by our tests."], "caution": "The crystal's structure or ground state is in some doubt; see the notes after the results.", "values": {"filled_shells": {"Zn 3d": {"electrons_per_atom": 9.9, "centre_eV": -3.56, "lower_mark_eV": -5.1, "upper_mark_eV": -1.7}, "Sb 5s": {"electrons_per_atom": 1.7, "centre_eV": -5.09, "lower_mark_eV": -8.7, "upper_mark_eV": -0.2}, "Sb 5p": {"electrons_per_atom": 1.1, "centre_eV": -4.1, "lower_mark_eV": -5.9, "upper_mark_eV": -0.4}, "F 2p": {"electrons_per_atom": 5.7, "centre_eV": -3.45, "lower_mark_eV": -5.9, "upper_mark_eV": -1.5}}, "shares_within_0.3_eV_of_the_valence_band_top_percent": {"F 2p": 53, "Sb 5s": 25, "Zn 3d": 11, "Sb 5p": 10, "the rest": 1}, "shares_within_0.3_eV_of_the_conduction_band_bottom_percent": {"Sb 5p": 71, "F 2p": 15, "the rest": 13}, "shares_of_the_highest_filled_state_percent": {"F 2p": 51, "Sb 5s": 19, "Zn 3d": 17, "Sb 5p": 11, "the rest": 1}, "shares_of_the_lowest_empty_state_percent": {"Sb 5p": 72, "F 2p": 16, "the rest": 12}}, "structure": {"cell": {"a": 8.247, "b": 6.887, "c": 7.644, "beta": 109.52}, "sites": [["Zn", "4a", 0, 0, 0], ["Sb", "4e", 0, 0.4947, 0.25], ["F", "4e", 0, 0.0602, 0.25], ["F", "8f", 0.051, 0.3044, 0.5881], ["F", "8f", 0.2511, 0.0619, 0.0832]], "relaxed_in": "r²SCAN", "starting_structure": "a calculated one from the Alexandria database"}, "ground_state": {"method": "r²SCAN", "program": "our DFT code", "energy_above_hull_meV_per_atom": 64, "magnetic_order": "none"}, "notes_on_the_results": {"notes": ["The remaining notes are on the crystal's structure and ground state.", "Another structure of this formula, one from the Materials Project in space group P2_1/c, lies 28 meV per atom below the crystal."]}, "run_times": {"this_property": ["Our DFT code, r²SCAN single point with density of states (14 atoms, 100 k-points, 968-point k-mesh for the density of states): 25 s on 16 vCPUs (AMD EPYC)."]}}